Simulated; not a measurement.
{"formula": "Rb4CoO4", "space_group": "P-1", "property": "magnetic ground state among collinear orders", "method": {"name": "r²SCAN+U (U = 2.3 eV on Co)", "program": "dft", "known_error": "On oxides and halides with a U in our tests, it told rightly whether a magnet has a net moment or is an antiferromagnet in 158 of 184, missed measured ordered moments by 0.3 μB on average, and gave an order to 10 of 11 that really have none. Its competing phases and elements may have used any of our builds. Put on one zero, their energies agreed within 0.13 meV per atom in nine of ten, but about one magnetic run in fifty ended in another state."}, "notes": ["The moments are spins alone, and a site's is that within a sphere whose radius is about 0.4 of its atom's shortest bond.", "A label such as O1 counts that element's sites, in the structure's order.", "In our tests on oxides, the gap in r²SCAN with a U missed measured ones by 0.5 eV on average, and was about as often too wide as too narrow."], "caution": "Some of these results are doubtful; see the notes after them.", "structure": {"cell": {"a": 6.844, "b": 6.834, "c": 9.343, "alpha": 74.01, "beta": 83.42, "gamma": 63.87}, "sites": [["Rb", "2i", 0.2515, 0.4228, 0.1374], ["Rb", "2i", 0.3002, 0.2641, 0.542], ["Rb", "2i", 0.1787, 0.881, 0.3624], ["Rb", "2i", 0.268, 0.0057, 0.9335], ["Co", "2i", 0.2322, 0.6361, 0.7545], ["O", "2i", 0.0558, 0.7612, 0.896], ["O", "2i", 0.0472, 0.6492, 0.6244], ["O", "2i", 0.4346, 0.3506, 0.8277], ["O", "2i", 0.3565, 0.8234, 0.6629]], "relaxed_in": "r²SCAN+U (U = 2.3 eV on Co)", "starting_structure": "a calculated one from the Open Quantum Materials Database"}, "values": {"magnetic_order": "antiferromagnetic", "kind_of_order_is_decided_in_this_method": true, "net_moment_μB_per_formula_unit": 0.0, "site_moments_μB": {"Co": [2.98, -2.98], "O1": [0.37, -0.37], "O2": [0.37, -0.37], "O3": [0.37, -0.37], "O4": [0.37, -0.37]}, "list_of_orders": [{"order": "the ground state's order (spins opposed in all of the Co–Co pairs at 5.58 Å, none at 5.64 Å, all at 5.83 Å and all at 5.86 Å)", "energy_meV_per_magnetic_atom": -3.7}, {"order": "spins opposed in none of the Co–Co pairs at 5.58 Å, none at 5.64 Å, none at 5.83 Å and all at 5.86 Å", "energy_meV_per_magnetic_atom": -3.4}, {"order": "spins opposed in all of the Co–Co pairs at 5.58 Å, all at 5.64 Å, all at 5.83 Å and all at 5.86 Å", "energy_meV_per_magnetic_atom": -3.2}, {"order": "spins opposed in all of the Co–Co pairs at 5.58 Å, all at 5.64 Å, none at 5.83 Å and all at 5.86 Å", "energy_meV_per_magnetic_atom": -3.0}, {"order": "parallel spins", "energy_meV_per_magnetic_atom": 0}]}, "ground_state": {"method": "r²SCAN+U", "program": "dft", "energy_above_hull_meV_per_atom": 0}, "notes_on_the_results": {"notes": ["By their coarse meshes of k-points, the list's energies can be several meV off.", "The crystal's relaxation moved far from the starting structure.", "Spins are opposed in all of the Co–Co pairs at 5.58 Å and in none at 5.64 Å. The spins form (110) layers 1.5 to 4.2 Å apart, two up and two down.", "This is the lowest state found from 22 collinear starts. The list's distances and energies, per Co, are from rougher runs with fewer k-points, on the structure relaxed from parallel spins. With the full k-points, and relaxed only where that promised a gain, this state lies 3.7 meV per Co below parallel spins. Relaxing this order promised next to no gain, so its structure is the one to which the parallel start relaxed. The list leaves out further states, from −2.9 up."]}}